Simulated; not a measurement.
{"formula": "BaEr4Si5O17", "space_group": "P2_1/m", "property": "relaxed structure and formation energy", "method": {"name": "r²SCAN", "program": "our DFT code", "known_error": "On compounds of trivalent lanthanides with 4f in the core in our tests, it missed measured volumes by 1.5% and five formation enthalpies by 0.1 eV per atom on average. Its competing phases and elements may have used any of our builds. Put on one zero, their energies agreed within 0.13 meV per atom in nine of ten, but about one magnetic run in fifty ended in another state."}, "notes": ["A learned potential took the relaxation's first steps, and DFT finished it. No distortion of lower symmetry was looked for, except any that an order of spins or orbitals brings, so the crystal may be unstable against one.", "The hull is built from a list of measured and predicted phases of these elements, in the same method. Most of those were relaxed by a learned potential and then loosely by DFT, which in a few left the potential's cell as it was.", "A label such as Er1 counts that element's sites, in the structure's order.", "The formation energy is relative to bcc Ba, hcp Er (taken without spin, though weak 5d moments would lower that metal by about 20 meV per atom in r²SCAN with 4f frozen), diamond Si and O₂ molecules.", "Our list of phases has no other structure of this formula, so none was compared.", "Er is calculated as trivalent, with its 4f electrons held in the core, so their moment and levels are left out. Its PAW file is pslibrary's, regenerated with an added f projector that was set by agreement with VASP.", "Holding 4f in the core leaves false steps in formation energy from one lanthanide to the next. In our tests against measurement, and relative to La₂O₃, the sesquioxides in plain r²SCAN are bound too weakly by 0.4 eV for each Pr, 0.25 for Nd and 0.1 for Sm, and too strongly by up to 0.1 for Tb to Er and 0.2 for Tm. Gd's and Lu's, with 4f in the valence, are 0.15 and 0.2 too weak on that scale. The steps are smaller in alloys. The energy above the hull mostly cancels these steps. A frozen 4f shell overstates the lanthanides' contraction. In our r²SCAN tests against measured cells, insulators' volumes were typically 2% too large with Pr or Nd and 1 to 2% too small with Dy to Tm, against 0.5% too large with Y, La or Lu.", "The gap in r²SCAN is usually too narrow, but the 4f levels that are left out, above all Pr's and Tb's, can really lie inside a wide gap, and make the real one narrower still."], "values": {"formation_energy_eV_per_atom": -3.501, "energy_above_hull_meV_per_atom": 0, "band_gap_eV": 5.57, "gap_is_direct": false, "least_direct_gap_eV": 5.59, "density_g_per_cm3": 5.72, "volume_Å3_per_atom": 13.11, "magnetic_order_without_4f_moments": "none", "dimensions_of_bonding": 3, "is_polar": false, "nearest_neighbours_Å": {"Si–O": 1.61, "Er–O": 2.18, "Ba–O": 2.68}, "neighbours": {"Ba": "10 O (8 at 2.68 to 3.07 and 2 at 3.46 Å) and 1 Si at 3.48 Å [2 more O at 3.62 Å]", "Er1 and Er2": "6 O at 2.18 to 2.35 Å", "Si1, Si2 and Si3": "4 O at 1.61 to 1.68 Å [SiO₄ tetrahedron, angles 104 to 115°]", "O1": "2 Si at 1.63 Å (180° apart)", "O2 and O3": "1 Si at 1.62 Å, 2 Er at 2.27 to 2.35 Å and 1 Ba at 2.91 to 2.93 Å", "O4": "2 Si at 1.64 and 1.68 Å (136° apart) and 1 Ba at 3.07 Å", "O5 and O7": "1 Si at 1.61 Å, 1 Er at 2.18 Å and 1 Ba at 2.68 to 2.81 Å", "O6, O8 and O9": "1 Si at 1.62 to 1.64 Å and 2 Er at 2.20 to 2.28 Å", "O10": "1 Si at 1.63 Å, 2 Er at 2.26 and 2.31 Å and 1 Ba at 3.46 Å"}, "shortest_distances_of_other_pairs_Å": {"Si–Si": 3.08, "Er–Si": 3.38, "Er–Er": 3.41, "Ba–Er": 3.84}, "lowest_mixture_of_other_formulas": [{"formula": "BaEr2Si3O10", "space_group": "P2_1/m", "share_of_atoms": 0.593, "formation_energy_eV_per_atom": -3.47, "structure_is_from": "the Materials Project"}, {"formula": "Er2Si2O7", "space_group": "C2/m", "share_of_atoms": 0.407, "formation_energy_eV_per_atom": -3.546, "structure_is_from": "the Materials Project"}], "energy_above_that_mixture_meV_per_atom": 0}, "structure": {"cell": {"a": 5.488, "b": 19.723, "c": 6.83, "beta": 106.76}, "sites": [["Ba", "2e", 0.2401, 0.25, 0.3107], ["Er", "4f", 0.3025, 0.0384, 0.618], ["Er", "4f", 0.3551, 0.6589, 0.022], ["Si", "2e", 0.0632, 0.25, 0.779], ["Si", "4f", 0.1969, 0.0613, 0.0947], ["Si", "4f", 0.2297, 0.635, 0.4954], ["O", "2a", 0, 0, 0], ["O", "2e", 0.3577, 0.25, 0.9183], ["O", "2e", 0.8614, 0.25, 0.9114], ["O", "4f", 0.0185, 0.1834, 0.6281], ["O", "4f", 0.0397, 0.1289, 0.1114], ["O", "4f", 0.1013, 0.5626, 0.5199], ["O", "4f", 0.3649, 0.6728, 0.7074], ["O", "4f", 0.3711, 0.0735, 0.939], ["O", "4f", 0.3761, 0.0348, 0.3147], ["O", "4f", 0.4216, 0.6288, 0.3525]], "relaxed_in": "r²SCAN", "before_relaxation": {"source": "a calculated one from the Materials Project", "space_group": "P2_1/m", "cell": {"a": 5.554, "b": 19.899, "c": 6.906, "beta": 106.62}, "sites": [["Ba", "2e", 0.242, 0.25, 0.3136], ["Er", "4f", 0.3017, 0.0386, 0.6174], ["Er", "4f", 0.3528, 0.6585, 0.0193], ["Si", "2e", 0.064, 0.25, 0.7812], ["Si", "4f", 0.1966, 0.061, 0.0952], ["Si", "4f", 0.2296, 0.6355, 0.4939], ["O", "2a", 0, 0, 0], ["O", "2e", 0.3584, 0.25, 0.9185], ["O", "2e", 0.8634, 0.25, 0.9151], ["O", "4f", 0.0182, 0.1837, 0.6293], ["O", "4f", 0.0401, 0.1286, 0.114], ["O", "4f", 0.1021, 0.5628, 0.5187], ["O", "4f", 0.3624, 0.6736, 0.7059], ["O", "4f", 0.3703, 0.0736, 0.9391], ["O", "4f", 0.3748, 0.0337, 0.3143], ["O", "4f", 0.4228, 0.6295, 0.3518]]}}, "notes_on_the_results": {"notes": ["Through its 10 O, Ba shares edges with 4 Er and 4 Si, and corners with 4 Er and 4 Si. Through its 6 O, Er1 shares edges with 3 Er, and corners with 1 Ba and 6 Si. Through its 6 O, Er2 shares edges with 2 Ba and 2 Er, and corners with 1 Ba and 6 Si. Through its 4 O, Si1 shares edges with 2 Ba, and corners with 4 Er and 2 Si (Si–O–Si 136°). Through its 4 O, Si2 shares corners with 1 Ba, 5 Er and 1 Si (Si–O–Si 180°). Through its 4 O, Si3 shares an edge with 1 Ba, and corners with 1 Ba, 5 Er and 1 Si (Si–O–Si 136°).", "The relaxed crystal is itself among the listed phases, one from the Materials Project, and the Materials Project or the COD lists a sample in its space group.", "No moments survive from a start with parallel spins.", "The band gap is indirect, from the zone-boundary point k = (0, 0, 0.5) to Γ. The least direct gap lies at Γ. Here k is in the reciprocal axes of the conventional cell."]}, "run_times": {"relaxation_and_ground_state": ["The learned potential PET-OMat, first guess at the structure, which DFT may not use (54 atoms): 11 s on 4 vCPUs (Intel Xeon).", "Our DFT code, r²SCAN single point, 2 runs (54 atoms): 15 s (16 k-points, spin-polarised) and 32 s (60 k-points) on 16 vCPUs (AMD EPYC).", "Our DFT code, r²SCAN relaxation (54 atoms, 16 k-points, 5 steps): 20 s on 16 vCPUs (AMD EPYC).", "Our DFT code, r²SCAN single point with band energies, 2 runs (54 atoms, 16 k-points): 20 s (bands at 27 k-points) and 32 s (bands at 52 k-points) on 16 vCPUs (AMD EPYC).", "Together these used 32 vCPU-minutes."]}}